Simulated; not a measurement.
{"formula": "La6N3S4Br", "space_group": "Pnma", "property": "relaxed structure and formation energy", "method": {"name": "r²SCAN", "program": "dft", "known_error": "On compounds other than oxides and halides in our tests, it missed measured formation enthalpies by 0.06 eV per atom and volumes by 1.6% on average. Its competing phases and elements may have used any of our builds. Put on one zero, their energies agreed within 0.13 meV per atom in nine of ten, but about one magnetic run in fifty ended in another state."}, "notes": ["A learned potential took the relaxation's first steps, and DFT finished it. No distortion of lower symmetry was looked for, except any that an order of spins or orbitals brings, so the crystal may be unstable against one.", "The hull is built from a list of measured and predicted phases of these elements, in the same method. Most of those were relaxed by a learned potential and then loosely by DFT, which in a few left the potential's cell as it was.", "A label such as La1 counts that element's sites, in the structure's order.", "Our list of phases has no other structure of this formula, so none was compared.", "The gap in r²SCAN is typically 20 to 30% too narrow, by our tests."], "structure": {"cell": {"a": 11.695, "b": 4.112, "c": 27.915}, "sites": [["La", "4c", 0.059, 0.25, 0.0782], ["La", "4c", 0.0588, 0.25, 0.8083], ["La", "4c", 0.0992, 0.25, 0.5364], ["La", "4c", 0.1264, 0.25, 0.2831], ["La", "4c", 0.2512, 0.25, 0.6718], ["La", "4c", 0.2544, 0.25, 0.9369], ["N", "4c", 0.3844, 0.25, 0.7377], ["N", "4c", 0.4017, 0.25, 0.986], ["N", "4c", 0.4348, 0.25, 0.6263], ["S", "4c", 0.2945, 0.25, 0.1026], ["S", "4c", 0.3133, 0.25, 0.3637], ["S", "4c", 0.3551, 0.25, 0.4958], ["S", "4c", 0.3663, 0.25, 0.2362], ["Br", "4c", 0.46, 0.25, 0.8624]], "relaxed_in": "r²SCAN", "before_relaxation": {"source": "a measured one from the Crystallography Open Database", "space_group": "Pnma", "cell": {"a": 11.592, "b": 4.109, "c": 27.656}, "sites": [["La", "4c", 0.0585, 0.25, 0.0769], ["La", "4c", 0.0611, 0.25, 0.8076], ["La", "4c", 0.1004, 0.25, 0.5365], ["La", "4c", 0.1237, 0.25, 0.284], ["La", "4c", 0.2514, 0.25, 0.6721], ["La", "4c", 0.2542, 0.25, 0.9353], ["N", "4c", 0.3862, 0.25, 0.7378], ["N", "4c", 0.402, 0.25, 0.9857], ["N", "4c", 0.4412, 0.25, 0.6237], ["S", "4c", 0.2944, 0.25, 0.1021], ["S", "4c", 0.3096, 0.25, 0.3628], ["S", "4c", 0.3553, 0.25, 0.4949], ["S", "4c", 0.3648, 0.25, 0.2356], ["Br", "4c", 0.4629, 0.25, 0.8625]]}}, "values": {"formation_energy_eV_per_atom": -2.226, "energy_above_hull_meV_per_atom": 0, "cohesive_energy_eV_per_atom": 5.88, "band_gap_eV": 1.64, "gap_is_direct": false, "least_direct_gap_eV": 1.88, "density_g_per_cm3": 5.36, "volume_Å3_per_atom": 23.97, "magnetic_order": "none", "dimensions_of_bonding": 3, "is_polar": false, "nearest_neighbours_Å": {"La–N": 2.2, "La–S": 2.84, "La–Br": 3.18}, "neighbours": {"La1": "2 N at 2.46 Å (114° apart) and 5 S at 2.84 to 3.30 Å", "La2": "2 N at 2.33 and 2.41 Å (84° apart) and 4 S (2 at 2.98 and 2 at 3.01 Å) [LaN₂S₄ trigonal prism]", "La3": "3 N (1 at 2.39 and 2 at 2.49 Å), 3 S (2 at 3.03 and 1 at 3.20 Å) and 1 Br at 3.26 Å", "La4": "2 N at 2.42 Å (116° apart), 3 S (1 at 3.09, 1 at 3.10 and 1 at 3.14 Å) and 2 Br at 3.19 Å", "La5": "2 N at 2.41 and 2.50 Å (80° apart), 4 S (2 at 2.87 and 2 at 3.06 Å) and 1 Br at 3.54 Å", "La6": "1 N at 2.20 Å, 4 S (2 at 2.93 and 2 at 3.00 Å) and 1 Br at 3.18 Å [LaNS₄Br trigonal prism]", "N1 and N2": "4 La at 2.20 to 2.49 Å", "N3": "4 La (1 at 2.33, 2 at 2.46 and 1 at 2.50 Å)", "S1": "5 La (1 at 2.84, 2 at 2.87 and 2 at 3.03 Å)", "S2 and S4": "6 La at 2.98 to 3.30 Å", "S3": "6 La at 2.93 to 3.24 Å", "Br": "5 La at 3.18 to 3.54 Å"}, "shortest_distances_of_other_pairs_Å": {"La–La": 3.64}, "lowest_mixture_of_other_formulas": [{"formula": "La4N2S3", "space_group": "Pnnm", "share_of_atoms": 0.857, "formation_energy_eV_per_atom": -2.21, "structure_is_from": "the Materials Project"}, {"formula": "La2NBr3", "space_group": "I4_1/a", "share_of_atoms": 0.143, "formation_energy_eV_per_atom": -2.239, "structure_is_by_analogy": true}], "energy_above_that_mixture_meV_per_atom": -12}, "measured": ["Measured at an unlisted temperature: a = 11.592 Å, b = 4.109 Å and c = 27.656 Å (Zeitschrift für Naturforschung B 57, 1079, 2002; COD 7222493). The relaxed volume is 1.9% larger. In the measured cell, the relaxed fractional coordinates put every atom within 0.11 Å of its measured place.", "Measured: volume 23.52 Å³/atom (diffraction)."], "notes_on_the_results": {"notes": ["Through its 1 to 3 N, 3 to 5 S and 0 to 2 Br, each La shares a face with 0 to 1 La, edges with 9 to 13 La, and corners with 4 to 5 La.", "The formation energy is relative to double hcp La, N₂ molecules, orthorhombic S₈ and solid Br₂.", "The relaxed crystal is itself among the listed phases, one from the Materials Project, and the Materials Project or the COD lists a sample in its space group.", "No moments survive from a start with parallel spins.", "The band gap is indirect, from the zone-boundary point k = (0, 0.5, 0.5) to Γ. The least direct gap lies at Γ. Here k is in the reciprocal axes of the conventional cell."]}, "run_times": {"relaxation_and_ground_state": ["The learned potential PET-MAD, first guess at the structure, which DFT may not use (56 atoms): 15 s on 4 vCPUs (AMD EPYC).", "r²SCAN single point, 2 runs (56 atoms): 22 s (28 k-points) and 31 s (10 k-points, spin-polarised) on 16 vCPUs (AMD EPYC).", "r²SCAN relaxation (56 atoms, 10 k-points, 6 steps): 24 s on 16 vCPUs (AMD EPYC).", "r²SCAN single point with band energies, 2 runs (56 atoms, 10 k-points): 44 s (bands at 23 k-points) and 64 s (bands at 41 k-points) on 16 vCPUs (AMD EPYC).", "Together these used 50 vCPU-minutes."]}}